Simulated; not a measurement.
{"formula": "Li3GaN2", "space_group": "Ia-3", "property": "refractive index and optical absorption", "method": {"name": "r²SCAN by independent particles, moved to HSE06's gap, without excitons, local fields, phonons or spin–orbit coupling", "program": "dft", "known_error": "In our tests on 54 crystals with direct gaps over 1.2 eV, it missed the refractive index measured below the gap by 3% on average, while Abbe numbers were about a quarter too high, and absorption near the edge was often only half the measured."}, "notes": ["The onsets share the error of HSE06's gap. In our tests on 150 semiconductors to which it gave 1 to 4 eV, HSE06 missed the measured gap by 0.3 eV on average, and was up to about 1 eV too narrow in ionic ones.", "The remaining notes are on the crystal's structure and ground state.", "The gap in r²SCAN is typically 20 to 30% too narrow, by our tests."], "values": {"refractive_index_at_long_wavelengths": 2.12, "electronic_permittivity": 4.5, "refractive_index_at_589_nm": 2.19, "abbe_number": 23, "onset_of_direct_absorption_at_1_per_μm_eV": 3.77, "onset_above_band_gap_eV": 0.02, "onset_of_direct_absorption_at_10_per_μm_eV": 4.4, "direct_absorption_at_589_nm_per_μm": 0, "efficiency_of_an_ideal_solar_cell_0.5_μm_thick_by_direct_absorption_percent": 0.3}, "structure": {"cell": {"a": 9.559}, "sites": [["Li", "48e", 0.1147, 0.1464, 0.3776], ["Ga", "16c", 0.118, 0.118, 0.118], ["N", "8a", 0, 0, 0], ["N", "24d", 0.2274, 0, 0.25]], "relaxed_in": "r²SCAN", "starting_structure": "a measured one from the Crystallography Open Database"}, "ground_state": {"method": "r²SCAN", "program": "dft", "energy_above_hull_meV_per_atom": 0, "magnetic_order": "none"}, "notes_on_the_results": {"notes": ["Every transition is moved up by 0.69 eV, which makes the least direct gap 3.76 eV, as in HSE06. That is also its band gap.", "The transition across r²SCAN's least direct gap, at Γ, is allowed: its Kane energy 2|p|²/m is 5.87 eV, as a mean over polarisations. That is summed over the 3 transitions within about 0.03 eV of the lowest.", "Up to 11 eV, the mean ε₂, smoothed, has a peak of 6.1 at 7.1 eV."]}, "run_times": {"this_property": ["HSE06 single point with band energies (48 atoms, 3×3×3 k-mesh, bands at 3 k-points): 44 s on 16 vCPUs (AMD EPYC).", "r²SCAN single point with independent-particle optics, 2 runs (48 atoms, 32 k-points): 25 s (1 k-point for the optics, 66 empty bands) and 6.8 min (110 empty bands) on 4 vCPUs (AMD EPYC).", "Together these used 40 vCPU-minutes."]}}